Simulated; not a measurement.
{"formula": "CaSi2O5", "space_group": "C2/c", "property": "relaxed structure and ground state", "method": {"name": "vdW-DF2", "program": "VASP 6.6.1", "in_general": "The crystal is relaxed with density functional theory in VASP, a plane-wave PAW code, using vdW-DF2, a nonlocal van der Waals functional, with spin. DFT starts from a learned potential's guess (PET-MAD or PET-OMat) where that lies near the starting structure, and from the starting structure too where the guess goes far. A few collinear magnetic orders are tried wherever a moment survives, and the relaxation keeps the starting symmetry unless such an order lowers it. All this is at 0 K, for perfectly ordered crystals, without zero-point energy, spin–orbit coupling or a Hubbard U. VASP gives the energies, forces and stresses, and our own optimiser moves the atoms and the cell, with the stress corrected for the finite cutoff."}, "structure": {"cell": {"a": 6.49, "b": 8.573, "c": 6.671, "beta": 113.41}, "sites": [["Ca", "4e", 0, 0.3284, 0.25], ["Si", "4a", 0, 0, 0], ["Si", "4e", 0, 0.6848, 0.25], ["O", "4e", 0, 0.06, 0.25], ["O", "8f", 0.0953, 0.2017, 0.6041], ["O", "8f", 0.1955, 0.4342, 0.9121]], "relaxed_in": "vdW-DF2", "starting_structure": "a guess that was made from an entry of the Crystallography Open Database, and that a learned potential may have relaxed", "before_relaxation": {"space_group": "C2/c", "cell": {"a": 6.407, "b": 8.484, "c": 6.623, "beta": 113.15}, "sites": [["Ca", "4e", 0, 0.3291, 0.25], ["Si", "4a", 0, 0, 0], ["Si", "4e", 0, 0.686, 0.25], ["O", "4e", 0, 0.0596, 0.25], ["O", "8f", 0.0958, 0.2003, 0.6029], ["O", "8f", 0.1967, 0.4331, 0.9132]]}}, "values": {"volume_Å3_per_atom": 10.65, "density_g_per_cm3": 3.44, "formation_energy_eV_per_atom": -3.013, "band_gap_eV": 4.62, "least_direct_gap_eV": 4.81, "magnetic_order": "none"}, "notes_on_the_results": {"notes": ["Relaxed CaSi₂O₅: space group C2/c, 16 atoms in the primitive cell, 10.65 Å³ per atom, 3.44 g/cm³", "Neighbours: Ca has 9 O (7 at 2.30 to 2.45 and 2 at 3.13 Å) and 1 Si at 3.06 Å [2 more O at 3.44 Å]. Si1 has 6 O (2 at 1.75, 2 at 1.87 and 2 at 1.91 Å) [SiO₆ octahedron]. Si2 has 4 O (2 at 1.65 and 2 at 1.66 Å) [SiO₄ tetrahedron, angles 104 to 112°]. O1 has 2 Si at 1.75 Å (146° apart) and 1 Ca at 2.30 Å. O2 has 2 Si at 1.66 and 1.87 Å (128° apart) and 2 Ca at 2.43 and 2.45 Å. O3 has 2 Si at 1.65 and 1.91 Å (145° apart) and 2 Ca at 2.41 and 3.13 Å. The shortest Si–Si distance is 3.18 Å and Ca–Ca 3.86 Å.", "Formation energy: −3.013 eV per atom, from fcc Ca (space group Fm-3m), Si (space group Fd-3m) and O₂ molecules.", "Magnetism: no moments survive from a start with parallel spins.", "Band gap (vdW-DF2): 4.62 eV, indirect, from a point near k = (0.43, 0, −0.2) to Γ. The least direct gap is 4.81 eV, at Γ. Here k is in the reciprocal axes of the conventional cell."]}, "run_times": {"this_calculation": ["The learned potential PET-MAD, first guess at the structure, which DFT may not use (16 atoms): 13 s on 4 vCPUs (AMD EPYC).", "VASP, vdW-DF2 single point, 2 runs (16 atoms): 42 s (120 k-points) and 54 s (30 k-points, spin-polarised, light settings) on 32 vCPUs (AMD EPYC).", "The learned potential PET-OMat, finite-difference Hessian to precondition DFT's relaxation (16 atoms): 11 s on 4 vCPUs (AMD EPYC).", "VASP, vdW-DF2 relaxation (16 atoms, 30 k-points, 4 steps): 70 s on 32 vCPUs (AMD EPYC).", "VASP, vdW-DF2 single point with band energies (16 atoms, 63 k-points, bands at 140 k-points): 67 s on 32 vCPUs (AMD EPYC).", "Together these used 2.1 vCPU-hours."]}}